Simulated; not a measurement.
{"formula": "Nb6SnSb", "space_group": "Pm-3", "property": "plasma frequency and Fermi velocity", "method": {"name": "r²SCAN", "program": "The DFT code and BoltzTraP2 26.3.1", "known_error": "In our tests on 28 metals, its plasma frequencies missed the measured ones by 13% in the median and were mostly too high, most of all in the magnets Fe and FeSn, at 1.7 and 2.6 times the measured."}, "notes": ["BoltzTraP2 interpolated the bands from 568 irreducible k-points. The sums over the Fermi surface are at 300 K, without spin–orbit coupling. The plasma frequency is Drude's, unscreened. All electrons are taken to have one mean free path λ, which isn't calculated. Correlations that make electrons heavier are left out."], "structure": {"cell": {"a": 5.293}, "sites": [["Nb", "6f", 0.253, 0, 0.5], ["Sn", "1a", 0, 0, 0], ["Sb", "1b", 0.5, 0.5, 0.5]], "relaxed_in": "r²SCAN", "starting_structure": "a calculated one, made by putting other elements into a structure from the Materials Project or the Crystallography Open Database and relaxing it with the learned potential PET-OMat"}, "values": {"plasma_frequency_eV": 3.1, "rms_fermi_velocity_1e5_m_per_s": 2.34, "resistivity_times_mean_free_path_1e-16_ohm_m2": 14.8}, "ground_state": {"method": "r²SCAN", "program": "dft", "energy_above_hull_meV_per_atom": 0, "magnetic_order": "none"}, "notes_on_the_results": {"notes": ["On their own k-mesh, these sums have 1.24 states per eV and atom at the Fermi level."]}, "run_times": {"this_property": ["r²SCAN single point with band energies, 2 runs (8 atoms, 432 k-points): 12 s (bands at 38 k-points) and 14 s (bands at 88 k-points) on 4 vCPUs (AMD EPYC).", "r²SCAN single point with band energies, 5 runs (8 atoms, 432 k-points): from 9 s (bands at 226 k-points) to 13 s (bands at 568 k-points) on 16 vCPUs (AMD EPYC), summing to 55 s.", "BoltzTraP2, band interpolation and Boltzmann transport, 4 runs (8 atoms, 10 bands): from 5 s (88 irreducible k-points) to 9 s (38 irreducible k-points) on 4 vCPUs (Intel Xeon), summing to 25 s.", "Together these used 18 vCPU-minutes."]}}